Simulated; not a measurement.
{"formula": "C14H16N8O4Pt", "space_group": "P-1", "property": "band gap under pressure", "method": {"name": "r²SCAN+rVV10, from cells of slightly less and more volume with the shape and atoms relaxed, at 0 K", "program": "dft", "known_error": "In our tests of r²SCAN on nine mostly stiff crystals without moments, the gap's dE/d ln V was on average 1.0 eV from the measured one and its dE/dP 7 meV per GPa, though a soft crystal's error per GPa can be many times that."}, "notes": ["Its molecules, chains or layers are only weakly bound to one another, so the modulus, and any slope per GPa, is rough.", "The slopes leave out spin–orbit coupling, which can change them.", "The remaining notes are on the crystal's structure and ground state.", "r²SCAN makes azides too stable beside N₂. So an azide can seem stable though the real one would release energy by giving off N₂.", "In a crystal of molecules, the gap in r²SCAN+rVV10 was typically 35 to 45% narrower than by G₀W₀ in our tests."], "caution": "Some of these results are doubtful; see the notes after them.", "structure": {"cell": {"a": 6.967, "b": 7.983, "c": 8.517, "alpha": 91.41, "beta": 112.32, "gamma": 101.31}, "sites": [["Pt", "1a", 0, 0, 0], ["C", "2i", 0.0172, 0.7001, 0.1918], ["C", "2i", 0.0507, 0.4337, 0.7281], ["C", "2i", 0.2587, 0.4664, 0.7397], ["C", "2i", 0.3183, 0.2161, 0.3102], ["C", "2i", 0.3179, 0.2356, 0.912], ["C", "2i", 0.3948, 0.367, 0.8348], ["C", "2i", 0.475, 0.2191, 0.4907], ["O", "2i", 0.2419, 0.0587, 0.232], ["O", "2i", 0.2709, 0.346, 0.2477], ["N", "2i", 0.1144, 0.2025, 0.896], ["N", "2i", 0.1349, 0.8426, 0.6447], ["N", "2i", 0.1549, 0.8543, 0.7849], ["N", "2i", 0.1852, 0.8616, 0.9348], ["H", "2i", 0.0597, 0.4893, 0.3399], ["H", "2i", 0.1772, 0.7327, 0.1964], ["H", "2i", 0.3159, 0.5694, 0.6772], ["H", "2i", 0.3956, 0.1422, 0.5621], ["H", "2i", 0.4166, 0.1537, 0.9869], ["H", "2i", 0.3953, 0.8387, 0.5085], ["H", "2i", 0.4401, 0.6074, 0.149], ["H", "2i", 0.4633, 0.6488, 0.4492]], "relaxed_in": "r²SCAN+rVV10", "starting_structure": "a measured one from the Crystallography Open Database"}, "values": {"gap_slope_with_pressure_meV_per_GPa": -32.1, "gap_slope_with_log_volume_eV": 0.41, "least_direct_gap_slope_with_log_volume_eV": 0.41, "hydrostatic_bulk_modulus_GPa": 12.9}, "ground_state": {"method": "r²SCAN+rVV10", "program": "dft", "energy_above_hull_meV_per_atom": 305, "band_gap_eV": 2.39, "band_gap_with_spin_orbit_eV": 2.41, "magnetic_order": "none"}, "notes_on_the_results": {"notes": ["With 2% less and more volume (steps of 0.02 in ln V), and the shape and atoms relaxed, the pressure changes by +0.28 and −0.23 GPa, which is a bulk modulus of 12.9 GPa. Each 1% of volume changes a by 0.22%, b by 0.38% and c by 0.44%, and the angles too.", "The r²SCAN+rVV10 gap changes by −8 meV when squeezed and by +8 meV when stretched, so dE/d ln V is 0.41 eV and dE/dP is −32.1 meV per GPa.", "The gap stays direct, so the least direct gap has nearly the same slope.", "A slope of under 1 eV in the volume is within the method's error, so even its sign is unsure."]}, "run_times": {"this_property": ["r²SCAN+rVV10 relaxation in a fixed cell, 11 runs (43 atoms, 96 k-points): from 25 s (6 steps) to 2.6 min (9 steps) on 16 vCPUs, summing to 12 min.", "r²SCAN+rVV10 single point with band energies, 3 runs (43 atoms, 24 k-points, bands at 50 k-points): 9 to 19 s each on 16 vCPUs, summing to 42 s.", "Together these used 3.4 vCPU-hours."]}}